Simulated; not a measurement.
{"formula": "Ca2(Se2O5)(SeO3)", "space_group": "P-1", "property": "point defect", "of": {"defect": "Na on Ca's site", "site": ["Ca", "2i", 0.2079, 0.3392, 0.0381]}, "method": {"name": "r²SCAN supercell at one k-point, searched from several starting structures in PBEsol, corrected for its size, and set against HSE06's band edges", "program": "VASP 6.6.1, with our DFT code for the band edges and the permittivity, and pydefect 0.10.1 for the correction", "known_error": "Twenty-four acceptors' levels were 0.26 eV from measured ones on average, and mostly too deep, and localised holes were up to 0.8 eV too deep; formation energies were 0.5 eV off for Schottky and Frenkel pairs, nearly all in halides, and a like calculation of neutral oxygen vacancies was 0.8 eV off."}, "notes": ["This Na has no valence electron left to give once the defect's charge is −1, so at +1 the further holes are on the host's atoms. Only the nearest neighbours are listed, so longer bonds may be left out. HSE06 often makes so wide a gap too narrow, by a few tenths of an eV or, in the widest, by over 2 eV, so levels may lie further from one edge or both than is given, and one just inside the true gap may be missed. The edges' error also passes into the formation energies of charged states, and of those with a shallow or localised carrier.", "The remaining notes are on the crystal's structure and ground state.", "The gap in r²SCAN is typically 20 to 30% too narrow, by our tests."], "caution": "Some of these results are doubtful; see the notes after them.", "structure": {"cell": {"a": 5.521, "b": 8.255, "c": 8.725, "alpha": 92.8, "beta": 95.91, "gamma": 97.33}, "sites": [["Ca", "2i", 0.2079, 0.3392, 0.0381], ["Ca", "2i", 0.258, 0.5442, 0.6525], ["Se", "2i", 0.225, 0.1774, 0.4207], ["Se", "2i", 0.2734, 0.9435, 0.8177], ["Se", "2i", 0.3242, 0.6899, 0.2396], ["O", "2i", 0.0054, 0.0222, 0.3112], ["O", "2i", 0.0484, 0.3147, 0.4782], ["O", "2i", 0.0484, 0.5733, 0.1788], ["O", "2i", 0.1819, 0.7547, 0.8702], ["O", "2i", 0.2486, 0.0731, 0.9628], ["O", "2i", 0.3674, 0.2668, 0.2798], ["O", "2i", 0.4114, 0.6267, 0.4159], ["O", "2i", 0.4903, 0.4178, 0.86]], "relaxed_in": "r²SCAN", "starting_structure": "a calculated one from the Materials Project"}, "values": {"host_band_gap_eV": 4.92, "stable_charges": [1, 0, -1], "transition_levels": [{"charges": "+1/0", "above_valence_band_eV": null, "below_conduction_band_eV": null}, {"charges": "0/-1", "above_valence_band_eV": 1.4, "below_conduction_band_eV": 3.52, "kind": "hole localised at the defect"}], "formation_energy_with_fermi_level_at_valence_band_top_eV": {"+1": 0.53, "0": 0.91, "-1": 2.31}, "formation_energy_with_fermi_level_in_mid_gap_eV": -0.15, "growth_for_these_energies": {"favours_the_defect": "most", "chemical_potentials_from_elements_at_0_K_eV": {"Na": -3.04, "Ca": -6.95}, "in_equilibrium_with": ["O₂ gas at 1000 K and 1 bar", "solid CaSe₂O₅ from the Materials Project", "solid Na₂Se₂O₅ (structure by analogy)"]}, "unpaired_electrons": {"+1": 0, "0": 1, "-1": 0}, "capture_of_a_carrier": {"charge_before": 0, "captures": "electron", "zero_phonon_line_eV": 3.52, "relaxation_energy_eV": 1.26, "mean_phonon_energy_meV": 59, "huang_rhys_factor": 21.3, "classical_barrier_to_nonradiative_capture_eV": 1.02, "emission_peak_if_radiative_eV": 2.27, "emission_width_at_300_K_eV": 0.71}}, "ground_state": {"method": "r²SCAN", "program": "our DFT code", "energy_above_hull_meV_per_atom": 0, "magnetic_order": "none"}, "notes_on_the_results": {"notes": ["Charges from +1 to −1 were calculated, in a supercell of 78 atoms whose images lie 10.5 Å apart. There, at one mean-value k-point, away from Γ, VASP relaxed ten defect structures with PBEsol, and then, with r²SCAN, the best at each charge that the defect held. A relaxation stops, often at its first step in the second functional, once it is predicted to gain under 4 meV more in the first or 8 meV in the second, and that gain is counted. One that runs out of steps may have up to 50 meV left. The size correction (after Kumagai and Oba) uses a static permittivity of 6.0 to 11.7 by axis. Of two sites it is on the one that is lowest at a charge of −1, by 0.01 eV in PBEsol. Its other charges were started only there, and on another site its levels may differ.", "Aligned by the mean electrostatic potential, HSE06's valence-band top lies 0.60 eV below r²SCAN's, and its conduction-band bottom 0.40 eV above r²SCAN's, whose gap is 3.93 eV with the supercell's settings. Unless it is said below, a deep level stays put while those edges move, so its depth changes by that edge's shift.", "The level (+1/0) isn't settled, since if the localised hole comes out too deep, it comes out too near the valence band. The crossing (+1/−1) doesn't depend on that, and lies 0.89 eV above the valence-band top. At the level (0/−1) the hole is localised on a pair of O that were 3.04 Å apart. Its energy is taken from the orbital that it empties, in the distorted cell with that orbital filled, since r²SCAN would spread it out, and moves with the valence-band top from r²SCAN to HSE06.", "At a charge of −1, it has 7 O at 2.34 to 2.65 Å, where Ca had 7 O at 2.31 to 2.54 Å. At a charge of +1, it has 7 O at 2.33 to 2.73 Å, where Ca had 7 O at 2.31 to 2.54 Å, and 2 O atoms have moved 0.8 Å off their sites, and two O have formed a bond of 1.47 Å. At a charge of 0 the defect has the localised hole. It is shared by two O, which close from 3.04 to 2.27 Å and hold 40% and 30% of its orbital.", "At a charge of 0 the defect can capture an electron from the conduction-band bottom, which frees 3.52 eV. The atoms then move, by 4.4 amu^½ Å in mass-weighted distance, and give 1.26 eV to phonons, so the emission peaks at 2.27 eV. Of that relaxation, 0.33 eV is the correction for the cell's size, mostly for the ions' polarisation beyond it. The motion and its forces are only those within the cell. By the forces that set off that motion, the phonons' mean energy is 59 meV, and so the Huang–Rhys factor is 21. That makes the band 0.64 eV wide at half its height in the cold, and 0.71 eV at 300 K. The two states' parabolas cross 1.0 eV up, which is the classical barrier to capture without light. Any error in HSE06's gap passes into these energies. Stiff modes rule the phonons' mean energy, so the Huang–Rhys factor is a lower bound. The electron is taken from its band's edge, though by this method it first traps itself in this crystal, by at least 1.56 eV, which would lower the zero-phonon line by as much. In our tests in GaN, this method's emission peaks were 0.15 to 0.9 eV too low.", "By this method a hole also traps itself in the perfect crystal, by 0.82 eV, so no more than the rest of its depth binds it to the defect.", "These numbers aren't settled, and are only for information. Counted from the valence-band top, the runs put the level (+1/0) at 0.39 eV.", "O₂ is taken as no richer than at 1000 K and 1 bar, and all else is at 0 K. With the Fermi level less than 2.61 eV below the conduction-band bottom its energy is below zero, so it would form until it had pushed the Fermi level back."]}, "run_times": {"this_property": ["Our DFT code, r²SCAN single point (26 atoms, 24 k-points): 18 s on 4 vCPUs (AMD EPYC).", "Our DFT code, HSE06 single point with band energies (26 atoms, 18 k-points, bands at 2 k-points): 3.3 min on 16 vCPUs (AMD EPYC).", "Our DFT code, r²SCAN single point with band energies (26 atoms, 64 k-points, bands at 4 k-points): 13 s on 16 vCPUs (AMD EPYC).", "Our DFT code, r²SCAN DFPT Γ-point phonons, permittivity and Born charges with their ground state (26 atoms, 24 k-points, further k-points of its own for the field's response): 90 s on 16 vCPUs (AMD EPYC).", "pydefect, finite-size charge corrections, 18 runs: 2 to 4 s each on 4 vCPUs (AMD EPYC), summing to 49 s.", "Its runs, timed or not, include those on the perfect crystal, and any on an element, but not those behind its hull of competing phases."]}}